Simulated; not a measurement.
{"formula": "Y5ScS6", "space_group": "C2/m", "property": "orbital make-up of the electronic states", "method": {"name": "r²SCAN, with Löwdin's projections of the states", "program": "our DFT code", "known_error": "In our tests on 61 crystals, our DFT code and VASP agreed within 0.05 eV on a centre and 1 point on a share nine times in ten, but another choice of orbitals often changes a share by 10 to 60% of itself, and typically moves a centre by 0.1 eV, or by 0.3 for an early metal's d and 0.7 for a metal's p."}, "notes": ["Our DFT code projects the states on free atoms' orbitals, made orthogonal by Löwdin's method, and our own script averages over energy, so counts and shares are approximate.", "A shell's centre is the mean energy of the middle 80% of its filled states, over all its element's atoms, and its marks are the means around their 10% and 90% points. Its count includes its share of the bonds, so a formally empty shell has one too.", "Energies are from the Fermi level, and states are counted down to −17 eV. A shell may have gaps between its marks, so its centre is a mean and needn't be a level. Weight in a distant band can pull a mark far out, and the centre too.", "Densities of states are of both spins, and are converged to about 5%, except beside narrow peaks and in dips. Those at the Fermi level are averaged over about 0.1 eV, so beside a steep edge they take in its tail.", "The rest of the states lies in shells that aren't named, such as most elements' outer s, or in no orbital, as between the atoms. Most metals' empty p shells aren't projected on, so their neighbours' counts and shares take in part of that weight.", "The d shells of Y and Sc are wide enough to take in part of the neighbours' states, so their weight in the filled states and at the Fermi level can be too high."], "structure": {"cell": {"a": 6.706, "b": 11.611, "c": 6.718, "beta": 109.49}, "sites": [["Y", "2a", 0, 0, 0], ["Y", "4g", 0, 0.3301, 0], ["Y", "4h", 0, 0.1667, 0.5], ["Sc", "2d", 0, 0.5, 0.5], ["S", "4i", 0.2575, 0, 0.7465], ["S", "8j", 0.2434, 0.3378, 0.7436]], "relaxed_in": "r²SCAN", "starting_structure": "a calculated one from the Alexandria database"}, "values": {"filled_shells": {"Y 4d": {"electrons_per_atom": 2.2, "centre_eV": null, "lower_mark_eV": null, "upper_mark_eV": -0.3}, "Sc 3d": {"electrons_per_atom": 1.9, "centre_eV": -3.27, "lower_mark_eV": null, "upper_mark_eV": -0.2}, "S 3p": {"electrons_per_atom": 4.7, "centre_eV": -5.6, "lower_mark_eV": -6.8, "upper_mark_eV": -4.7}}, "states_at_the_fermi_level_per_eV_per_atom": 0.46, "mean_states_per_eV_per_atom_in_ranges_from_the_fermi_level": {"−1.5 to 0 eV": 0.29, "−0.3 to 0 eV": 0.42, "0 to 0.3 eV": 0.51, "0 to 1.5 eV": 0.68}, "shares_at_the_fermi_level_percent": {"Y 4d": 63, "Sc 3d": 20, "S 3p": 8, "the rest": 9}, "states_at_the_fermi_level_per_eV_per_atom_of_its_element": {"Y 4d": 0.7, "Sc 3d": 1.09, "S 3p": 0.076}}, "ground_state": {"method": "r²SCAN", "program": "our DFT code", "energy_above_hull_meV_per_atom": 14, "magnetic_order": "none"}, "notes_on_the_results": {"notes": ["Part of Y 4d lies far down, among the s bands, which pull its lower mark down to −11.9 eV, and can pull its centre too, which comes out at −4.27 eV, so neither is given as a value.", "Part of Sc 3d lies far down, among the s bands, which pull its lower mark down to −9.0 eV, so that isn't given as a value.", "Within 1.5 eV of the Fermi level the density of states, per eV and atom and averaged over about 0.1 eV, is highest (1.00) at the upper end of that range. Within 1.5 eV of the Fermi level it is lowest (0.15) at the lower end of that range."]}, "run_times": {"this_property": ["Our DFT code, r²SCAN single point with density of states (12 atoms, 294 k-points, 1,584-point k-mesh for the density of states): 40 s on 16 vCPUs (AMD EPYC)."]}}